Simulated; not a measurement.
{"property": "XPS core-level shifts at a defect", "host": "α-quartz SiO₂", "formula": "SiO2", "space_group": "P3_221", "defect": "Mg on a site of Si next to an interstitial Cu", "symbol": "Mg_Si–Cu_i(-1)", "charge": -1, "series": ["Core-level shifts of Cu in α-quartz SiO₂", "Core-level shifts of Mg in α-quartz SiO₂", "Core-level shifts of the host's atoms around a guest on a site of Si next to an interstitial Cu in α-quartz SiO₂"], "method": "Every value is calculated by DFT, and not measured, in the plane-wave PAW program VASP 6.6.1. The cell has 144 sites, on a lattice from r²SCAN in our DFT code, with one mean-value k-point, a cutoff of 410 eV, a finer grid for the density than usual and the PAW files Cu, Mg_GW, O and Si_GW. The start is the lowest state of this charge in an earlier search of many sites, shapes and spins, in r²SCAN and HSE06. Its relaxation is in the meta-GGA r²SCAN, as a closed shell. That state's bonds, charges and core levels are used to choose at most three atoms, within 5.5 Å of the defect. On that structure, r²SCAN, the screened hybrid HSE06 and the GGA PBEsol give each one's binding energy as the difference of two total energies (ΔSCF), without and with a whole core hole. Its electron leaves the cell, the valence electrons relax, and the atoms and the other core electrons are held. The hole has no spin, and there is no spin–orbit coupling. Such an energy holds a constant of the PAW file, so only its shift is given, from a reference in the same supercell. Our own code aligns each cell with the perfect one by its far atoms' core levels, and takes out the potential of a charged defect's images, as Kumagai and Oba's point charges (Phys. Rev. B 89, 195205) in the crystal's calculated static permittivity. Bader charges are from critic2, with the smooth valence density summed in the whole density's basins, so they can differ from all-electron ones. The warm-ups start from neutral atoms' density, which in a charged cell draws a harmless warning from VASP's mixer (BRMIX).", "definitions": "A positive shift is to a higher binding energy. It's that between two peaks of one sample, with one Fermi level, in the limit of few defects. A defect that moves the Fermi level also moves all the peaks together, which isn't counted. A charged defect's own potential is counted, with no screening by free carriers or by a nearby defect of the other sign. The initial-state part is from the Kohn–Sham core level in the ground state, and the screening part is the rest, which is negative where the electrons screen the hole better than at the reference. The final state is the one that an SCF with a closed shell reached, and there are no satellites, widths or intensities. Few atoms lie beside a dilute defect, so a shift doesn't show that its peak could be seen. A small v is a vacancy.", "lab_check": "This method missed its lab check, whose mark was a mean miss of 25%. On 36 shifts of a host's atom with one or two known bonds changed, r²SCAN's mean miss was 0.63 eV, or 56% of the measured shifts' mean size (59% in HSE06 and 52% in PBEsol). Of the 34 that were measured at 0.3 eV or more, it gave 33 the right sign and 1 almost no shift, but it gave the smaller shift of Si–H in silicon the wrong sign. All are lines of O, C, Si, Ge or As, so no metal's line was checked, and none was measured at a lone defect in a bulk crystal. They are of the same bond at a surface, at an interface or in a film, where its strain, screening and charge differ. Our shift was too large in 13 of the 14 where our defect was charged (mostly O–H), and too small in 15 of the 22 where it was neutral. On 6 shifts between two forms of a guest, mostly in heavily doped or implanted samples, r²SCAN's mean miss was 2.55 eV (89%), with every sign right. Most of that miss is from two shifts in SiO₂ between forms of opposite charge, which it made about 2.5 times too large.", "known_error": "In our tests in r²SCAN, a cell about twice as large moved 35 shifts at 16 charged defects by a mean 0.02 eV (1.5% of their mean size) and at most 0.08, and 12 shifts at 6 neutral ones by a mean 0.04 eV (6%) and at most 0.15, at a deep defect in silicon. A cutoff of 600 eV with harder PAW files for the light elements moved 20 shifts by a mean 0.01 eV (0.7%). Like atoms' core levels in the perfect cells differ by up to 0.04 eV, and mostly by under 0.01, so a shift of under 0.1 eV means little. Searching 61 defects again, with three times the random moves, found a lower state at 7 of their 183 stable charges (4%).", "notes": ["In our test on one pair of gas molecules, the frozen core of this PAW file for Mg made the Mg 2p shift 13% larger than all-electron ΔSCF's in PySCF."], "lines": [{"line": "Cu 2p", "atom": "Cu1", "which": "the defect's own Cu", "neighbours_in_r²SCAN": "4 O at 1.98 to 2.53 Å", "Bader_charge_in_r²SCAN_e": 0.68, "against": "the line of Cu_i(+1) in the same crystal", "shift_eV": {"r²SCAN": -2.72, "HSE06": -2.74, "PBEsol": -2.64}, "agreement_between_methods": "The three methods agree on the sign. They span 0.10 eV, or 4% of their mean size.", "parts_in_r²SCAN_eV": {"initial_state": -2.65, "screening": -0.07}, "alignment_and_images_included_in_r²SCAN_eV": -1.49, "reference_sites_in_r²SCAN": [{"neighbours": "2 O at 1.91 to 1.92 Å", "Bader_charge_e": 0.72}]}, {"line": "Mg 2p", "atom": "Mg2", "which": "the defect's own Mg", "neighbours_in_r²SCAN": "4 O at 1.85 to 1.95 Å", "Bader_charge_in_r²SCAN_e": 1.67, "against": "the line of Mg_Si(-2) in the same crystal", "shift_eV": {"r²SCAN": 1.47, "HSE06": 1.47, "PBEsol": 1.44}, "agreement_between_methods": "The three methods agree on the sign. They span 0.03 eV, or 2% of their mean size.", "parts_in_r²SCAN_eV": {"initial_state": 1.48, "screening": -0.01}, "alignment_and_images_included_in_r²SCAN_eV": 0.83, "reference_sites_in_r²SCAN": [{"neighbours": "4 O at 1.89 to 1.90 Å", "Bader_charge_e": 1.67}]}, {"line": "O 1s", "atom": "O5", "which": "the O whose bonds the defect changes most, or one of several such, which is on or near a site of its own, 2.0 Å from the nearest part of the defect", "neighbours_in_r²SCAN": "1 Si at 1.58 Å, 1 Mg at 1.95 Å and 1 Cu at 1.98 Å", "Bader_charge_in_r²SCAN_e": -1.55, "against": "the line of O in the perfect crystal", "shift_eV": {"r²SCAN": -2.5, "HSE06": -2.54, "PBEsol": -2.37}, "agreement_between_methods": "The three methods agree on the sign. They span 0.17 eV, or 7% of their mean size.", "parts_in_r²SCAN_eV": {"initial_state": -2.02, "screening": -0.48}, "alignment_and_images_included_in_r²SCAN_eV": -0.68, "reference_sites_in_r²SCAN": [{"neighbours": "2 Si at 1.61 to 1.62 Å", "Bader_charge_e": -1.63}]}], "structure_in_r²SCAN": {"shape": "One Cu lies between the sites, with 4 O at 1.98 to 2.53 Å. One Mg lies 0.43 Å from a 4-fold site of Si, with 4 O at 1.85 to 1.95 Å. Those two atoms are 2.72 Å apart.", "largest_force_eV_per_Å": 0.02, "triplet_above_the_closed_shell_at_this_structure_and_k_point_eV": 3.83, "nearest_and_most_shifted_atoms": {"columns": "atom, x, y and z (Å from the defect's middle), Bader charge (e), and initial-state shift (eV; Cu 2p, Mg 2p, O 1s and Si 2p) from its own site in the perfect crystal, or for one of the defect's own atoms from its reference", "rows": ["Cu1 1.342 0.180 0.116 +0.68 -2.65", "Mg2 -1.342 -0.180 -0.116 +1.67 +1.48", "O3 -2.338 -1.588 -0.774 -1.60 -3.13", "O4 -2.283 1.274 0.540 -1.60 -3.12", "O5 -0.020 -0.786 1.188 -1.55 -2.02", "O6 0.024 0.443 -1.367 -1.54 -2.01", "O7 3.147 0.920 0.573 -1.61 +0.49", "O8 3.191 -1.313 -0.737 -1.64 -0.16", "Si9 0.519 1.821 -1.969 +3.24 -1.37", "Si10 4.153 -0.185 -0.107 +3.26 -0.08", "Si11 0.518 -2.174 1.718 +3.24 -1.37", "Si12 3.012 2.123 1.695 +3.25 -0.20", "O13 0.558 2.994 -0.833 -1.64 -0.91", "Si14 -2.051 -2.567 -1.952 +3.23 -1.83", "Si15 -2.013 2.272 1.704 +3.23 -1.80", "O16 2.035 1.672 -2.553 -1.64 -0.85"]}, "references": {"Cu_i(+1)": "One Cu lies between the sites, with 2 O at 1.91 to 1.92 Å.", "Mg_Si(-2)": "One Mg lies on a 4-fold site of Si, with 4 O at 1.89 to 1.90 Å."}, "primitive_cell_Å": ["4.9192 0.0000 0.0000", "-2.4596 4.2602 0.0000", "0.0000 0.0000 5.4160"], "supercell_matrix": [[-2, 1, 0], [-2, -3, 0], [2, 1, 2]], "nearest_image_Å": 13}, "run_times": ["r²SCAN relaxation in VASP, with core levels and a triplet's single point, 3 runs (144 to 145 atoms): 747 to 2,115 s each on 16 vCPUs (AMD EPYC, Intel Xeon).", "r²SCAN relaxation of the perfect cell in VASP, with core levels (144 atoms): 308 s on 16 vCPUs (AMD EPYC).", "r²SCAN single point in VASP, and its Bader charges in critic2, 4 runs (144 to 145 atoms): 322 to 496 s each on 16 vCPUs (AMD EPYC, Intel Xeon).", "r²SCAN single points without a core hole and with each, in VASP, from a semilocal warm-up, 4 runs (144 to 145 atoms): 487 to 963 s each on 16 vCPUs (AMD EPYC, Intel Xeon).", "HSE06 single point without a core hole, in VASP, from a semilocal warm-up, 4 runs (144 to 145 atoms): 541 to 859 s each on 16 vCPUs (AMD EPYC, Intel Xeon).", "HSE06 single point with a core hole, in VASP, from a semilocal warm-up, 6 runs (144 to 145 atoms): 615 to 860 s each on 16 vCPUs (AMD EPYC, Intel Xeon).", "PBEsol single points without a core hole and with each, in VASP, from a semilocal warm-up, 4 runs (144 to 145 atoms): 176 to 418 s each on 16 vCPUs (AMD EPYC).", "PBEsol single point without a core hole, in VASP, from a semilocal warm-up (144 atoms): 79 s on 16 vCPUs (Intel Xeon)."]}